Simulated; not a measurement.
{"formula": "InSe", "space_group": "C2/m", "property": "self-trapping of a carrier as a small polaron", "of": {"carrier": "hole"}, "method": {"name": "r²SCAN+rVV10 supercell at one k-point, searched from several distortions in PBEsol, with the carrier's self-interaction avoided by taking its energy from an orbital of the distorted, neutral cell and its forces from a run with a twentieth of it, and corrected for the cell's size", "program": "VASP 6.6.1, with our DFT code for the permittivities, and pydefect 0.10.1 for the correction", "known_error": "In 34 cases in oxides and halides, of which only three were free holes, it agreed with measurement on whether a carrier traps itself."}, "notes": ["A starting distortion around a single atom was calculated for Se and In.", "The remaining notes are on the crystal's structure and ground state.", "The gap in r²SCAN+rVV10 is typically 20 to 30% too narrow, by our tests."], "caution": "The crystal's structure or ground state is in some doubt; see the notes after the results.", "structure": {"cell": {"a": 11.752, "b": 4.106, "c": 4.711, "beta": 110.35}, "sites": [["In", "4i", 0.1131, 0, 0.4644], ["Se", "4i", 0.3424, 0, 0.8506]], "relaxed_in": "r²SCAN+rVV10", "starting_structure": "a calculated one from the Materials Project"}, "values": {"trapping_energy_eV": 0.0}, "ground_state": {"method": "r²SCAN+rVV10", "program": "our DFT code", "energy_above_hull_meV_per_atom": 14, "magnetic_order": "none"}, "notes_on_the_results": {"notes": ["The supercell has 48 atoms, and its images lie 11.1 Å apart. In that cell, at one mean-value k-point, away from Γ, VASP relaxed five starting distortions with PBEsol, in which none bound the hole, and then the likeliest that hadn't stayed localised with r²SCAN+rVV10. In r²SCAN+rVV10, at that k-point, the undistorted cell's highest filled orbital is 56% on Se and 44% on In, counting only what lies within spheres about the atoms.", "No self-trapped hole was found. Held on a pair of Se that were 3.50 Å apart, it costs 0.73 eV more than a free hole at the valence-band top, and is on the verge of spreading out. So the trapping energy is given as 0. A large polaron, wider than the cell, isn't ruled out.", "The remaining notes are on the crystal's structure and ground state.", "The crystal lies 14 meV per atom above another structure of this formula, one from the Materials Project in space group R3m."]}, "run_times": {"this_property": ["Our DFT code, r²SCAN single point, 2 runs (4 atoms): 6 s (100 k-points) and 10 s (360 k-points) on 4 vCPUs (AMD EPYC).", "Our DFT code, r²SCAN single point with band energies, 4 runs (4 atoms, 100 k-points): from 6 s (bands at 11 k-points) to 10 s (bands at 156 k-points) on 4 vCPUs (AMD EPYC), summing to 31 s.", "Our DFT code, r²SCAN DFPT Γ-point phonons, permittivity and Born charges with their ground state (4 atoms, 147 k-points, 784-point k-mesh for the density and further k-points of its own for the field's response): 34 s on 16 vCPUs (AMD EPYC).", "pydefect, finite-size charge corrections, 2 runs: 2 to 4 s each on 4 vCPUs (AMD EPYC)."]}}